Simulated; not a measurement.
{"formula": "LiYSiO4", "space_group": "P2_1/c", "property": "orbital make-up of the electronic states", "method": {"name": "r²SCAN, with Löwdin's projections of the states", "program": "our DFT code", "known_error": "In our tests on 61 crystals, our DFT code and VASP agreed within 0.05 eV on a centre and 1 point on a share nine times in ten, but another choice of orbitals often changes a share by 10 to 60% of itself, and typically moves a centre by 0.1 eV, or by 0.3 for an early metal's d and 0.7 for a metal's p."}, "notes": ["Our DFT code projects the states on free atoms' orbitals, made orthogonal by Löwdin's method, and our own script averages over energy, so counts and shares are approximate.", "A shell's centre is the mean energy of the middle 80% of its filled states, over all its element's atoms, and its marks are the means around their 10% and 90% points. Its count includes its share of the bonds, so a formally empty shell has one too.", "What a shell has below the lowest energy that is counted, as in the 2s bands of N, O and F, is left out, so its count can be short.", "Energies are from the valence-band top, and states are counted down to −12 eV. A shell may have gaps between its marks, so its centre is a mean and needn't be a level. Weight in a distant band can pull a mark far out, and the centre too.", "The shares of the highest filled and the lowest empty state are means over any states that are degenerate with them. Those within 0.3 eV can differ, since a flatter band nearby can outweigh that state.", "The d shell of Y is wide enough to take in part of the neighbours' states, so its weight in the filled states can be too high.", "The remaining notes are on the crystal's structure and ground state.", "The gap in r²SCAN is typically 20 to 30% too narrow, by our tests."], "caution": "Some of these results are doubtful; see the notes after them.", "values": {"filled_shells": {"Y 4d": {"electrons_per_atom": 1.1, "centre_eV": -2.58, "lower_mark_eV": -4.6, "upper_mark_eV": -0.8}, "Si 3p": {"electrons_per_atom": 0.9, "centre_eV": -3.62, "lower_mark_eV": -4.2, "upper_mark_eV": -2.3}, "O 2p": {"electrons_per_atom": 5.1, "centre_eV": -2.0, "lower_mark_eV": -4.4, "upper_mark_eV": -0.4}}, "shares_within_0.3_eV_of_the_valence_band_top_percent": {"O 2p": 97, "Y 4d": 1, "the rest": 2}, "shares_within_0.3_eV_of_the_conduction_band_bottom_percent": {"Y 4d": 26, "O 2p": 3, "Si 3p": 2, "the rest": 68}, "shares_of_the_highest_filled_state_percent": {"O 2p": 98, "Y 4d": 1, "the rest": 1}, "shares_of_the_lowest_empty_state_percent": {"Y 4d": 17, "Si 3p": 2, "O 2p": 1, "the rest": 79}}, "structure": {"cell": {"a": 5.405, "b": 6.181, "c": 10.835, "beta": 113.59}, "sites": [["Li", "4e", 0.0799, 0.1337, 0.4305], ["Y", "4e", 0.4465, 0.6177, 0.6523], ["Si", "4e", 0.0947, 0.6512, 0.3588], ["O", "4e", 0.1843, 0.6633, 0.9747], ["O", "4e", 0.2252, 0.0713, 0.9447], ["O", "4e", 0.2312, 0.1402, 0.2236], ["O", "4e", 0.2393, 0.6613, 0.2518]], "relaxed_in": "r²SCAN", "starting_structure": "a calculated one from the Materials Project"}, "ground_state": {"method": "r²SCAN", "program": "our DFT code", "energy_above_hull_meV_per_atom": 0, "magnetic_order": "none"}, "notes_on_the_results": {"notes": ["The rest of the states lies in shells that aren't named, such as most elements' outer s, or in no orbital, as between the atoms. At the conduction-band bottom it is so large that the named shells are a poor description. Most metals' empty p shells aren't projected on, so their neighbours' counts and shares take in part of that weight."]}, "run_times": {"this_property": ["Our DFT code, r²SCAN single point with density of states (28 atoms, 60 k-points, 594-point k-mesh for the density of states): 46 s on 16 vCPUs (AMD EPYC)."]}}